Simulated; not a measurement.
{"formula": "Mg6IrPt2", "space_group": "P-3m1", "property": "Mössbauer parameters", "of": {"nucleus": "193Ir"}, "method": {"name": "r²SCAN", "program": "dft", "known_error": "These runs use's own PAW data, which differ from the ground state's."}, "notes": ["Spin–orbit coupling is left out, which can move the gradients at and beside Ir and Pt. In our tests it moved some heavy elements' by next to nothing, and Bi's in Bi₂Se₃ by over half."], "values": {"sites": {"Ir": {"isomer_shift_mm_per_s": 0.03, "quadrupole_splitting_mm_per_s": 0.52, "Vzz_1e21_V_per_m2": 3.38, "asymmetry": 0, "Vzz_axis": "along c (towards a neighbouring Mg)"}}}, "structure": {"cell": {"a": 4.534, "c": 8.483}, "sites": [["Mg", "2c", 0, 0, 0.299], ["Mg", "2d", "1/3", "2/3", 0.0856], ["Mg", "2d", "1/3", "2/3", 0.4336], ["Ir", "1a", 0, 0, 0], ["Pt", "2d", "1/3", "2/3", 0.7548]], "relaxed_in": "r²SCAN", "starting_structure": "a calculated one from the Alexandria database"}, "ground_state": {"method": "r²SCAN", "program": "dft", "energy_above_hull_meV_per_atom": 82, "magnetic_order": "none"}, "notes_on_the_results": {"notes": ["The parameters are for atoms at rest. Velocities are for the γ ray of 73 keV. The splitting has the sign of eQVzz, for the ground level's tabulated quadrupole moment Q of +751 mb (Stone, IAEA, INDC(NDS)-0833, 2021).", "At Ir, a coarser mesh of k-points changes the quadrupole splitting by 0.07 mm/s.", "By Löwdin's projections in the DFT code, Ir's d orbitals hold 8.78 electrons, and dxy + dx²−y² − (dxz + dyz)/2 − dz² is +0.03, with z along the axis of Vzz. These counts move charge from anions to cations, so they compare only between sites with like neighbours, and to about 0.03 electron. A positive imbalance makes Vzz more positive, but uneven p orbitals, which aren't counted, often outweigh it.", "The isomer shift is against Ir metal, from the density at the nucleus by a straight line that is fitted to the measured shifts of 7 sites. So few sites make the known error itself unsure, and five of them are complex ions, which we calculated in salts of our own choice."]}, "run_times": {"this_property": ["r²SCAN single point with electric field gradients (9 atoms, 3,087 k-points): 3.1 min on 4 vCPUs (Intel Xeon).", "r²SCAN single point with electric field gradients on a coarser k-mesh as a check (9 atoms, 1,536 k-points): 48 s on 4 vCPUs (Intel Xeon).", "r²SCAN single point (9 atoms, 726 k-points): 23 s on 4 vCPUs (Intel Xeon).", "Together these used 17 vCPU-minutes."]}}